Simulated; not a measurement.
{"series": "HfO2 with 8 Zr on cation sites, in a cell of 32 formula units, stress-free", "what_changes": "the dopants' arrangement", "about": "These values are gathered from the members' own records, and the series may have further members that aren't given here. A pair of members is compared in the methods that have both. The methods disagree on it if two put it in opposite orders, each by more than any stated margin, and it's otherwise too close to tell if one is within that margin. Signs are counted likewise. A percentage is null where the mean size is within the margin. Agreement between methods doesn't show that they're right.", "quantities": [{"quantity": "the monoclinic (P2₁/c) phase's energy over the polar phase's, in meV per formula unit", "methods_and_checks": ["DFT, from structures that the learned potential PET-MAD proposed. Each semilocal functional has its own relaxations, and any other method is a single point on those of r²SCAN+rVV10. The nearest checks against measurements follow, for r²SCAN+rVV10. The tetragonal phase's energy over the monoclinic's at 0 K, against the heats of that change in hot HfO2 and ZrO2: 28% too high on 2 values (mark 30%); the change is 98% off. This missed our marks. Whether the dopants with which one lab found a high remanent polarisation (Y, La, Sr, Ba, Nd, Sm and Er) favour polar over monoclinic HfO2, at 6.25%, more than those with a low one (Al, Ga, In, Mg, Co and Ni): 42 of 42 pairs go the right way. This met our marks. The order within either group wasn't tested. Which way HfO2's phases move with more Y, Sr, Ba, Mg or Ce, against experiment: 5 of 6 go the right way. This met our marks. The wrong one is Mg's."], "members": [{"member": "in quasi-random arrangement 1", "r²SCAN+rVV10": -41.4, "r²SCAN": -58.7, "PBEsol": -58.5, "LDA": -46.8, "HSE06": -67.5}, {"member": "filling adjacent cation planes in turn, normal to the polar phase's a axis", "r²SCAN+rVV10": -41.5, "r²SCAN": -58.7, "PBEsol": -58.5, "LDA": -46.8, "HSE06": -67.4}, {"member": "filling adjacent cation planes in turn, normal to the polar phase's b axis", "r²SCAN+rVV10": -41.3, "r²SCAN": -58.5, "PBEsol": -58.4, "LDA": -46.7, "HSE06": -67.4}, {"member": "filling adjacent cation planes in turn, normal to the polar phase's c axis", "r²SCAN+rVV10": -41.4, "r²SCAN": -58.6, "PBEsol": -58.4, "LDA": -46.7, "HSE06": -67.3}], "agreement": {"margin": 2.0, "all methods": {"on_each_member's_sign": {"agree": 4, "disagree": 0}, "on_each_pair's_order": {"agree": 0, "disagree": 0, "too_close_to_tell": 6}}, "r²SCAN against r²SCAN+rVV10": {"on_each_member's_sign": {"agree": 4, "disagree": 0}, "on_each_pair's_order": {"agree": 0, "disagree": 0, "too_close_to_tell": 6}, "mean_difference": -17.2, "mean_absolute_difference_as_percent_of_the_mean_size": 41.6, "mean_absolute_difference_in_changes_between_members_as_percent_of_their_mean_size": null}, "PBEsol against r²SCAN+rVV10": {"on_each_member's_sign": {"agree": 4, "disagree": 0}, "on_each_pair's_order": {"agree": 0, "disagree": 0, "too_close_to_tell": 6}, "mean_difference": -17.1, "mean_absolute_difference_as_percent_of_the_mean_size": 41.2, "mean_absolute_difference_in_changes_between_members_as_percent_of_their_mean_size": null}, "LDA against r²SCAN+rVV10": {"on_each_member's_sign": {"agree": 4, "disagree": 0}, "on_each_pair's_order": {"agree": 0, "disagree": 0, "too_close_to_tell": 6}, "mean_difference": -5.35, "mean_absolute_difference_as_percent_of_the_mean_size": 12.9, "mean_absolute_difference_in_changes_between_members_as_percent_of_their_mean_size": null}, "HSE06 against r²SCAN+rVV10": {"on_each_member's_sign": {"agree": 4, "disagree": 0}, "on_each_pair's_order": {"agree": 0, "disagree": 0, "too_close_to_tell": 6}, "mean_difference": -26.0, "mean_absolute_difference_as_percent_of_the_mean_size": 62.8, "mean_absolute_difference_in_changes_between_members_as_percent_of_their_mean_size": null}}}, {"quantity": "the tetragonal (P4₂/nmc) phase's energy over the polar phase's, in meV per formula unit", "methods_and_checks": ["DFT, from structures that the learned potential PET-MAD proposed. Each semilocal functional has its own relaxations, and any other method is a single point on those of r²SCAN+rVV10. The nearest checks against measurements follow, for r²SCAN+rVV10. The tetragonal phase's energy over the monoclinic's at 0 K, against the heats of that change in hot HfO2 and ZrO2: 28% too high on 2 values (mark 30%); the change is 98% off. This missed our marks. Whether the dopants with which one lab found a high remanent polarisation (Y, La, Sr, Ba, Nd, Sm and Er) favour polar over monoclinic HfO2, at 6.25%, more than those with a low one (Al, Ga, In, Mg, Co and Ni): 42 of 42 pairs go the right way. This met our marks. The order within either group wasn't tested. Which way HfO2's phases move with more Y, Sr, Ba, Mg or Ce, against experiment: 5 of 6 go the right way. This met our marks. The wrong one is Mg's."], "members": [{"member": "in quasi-random arrangement 1", "r²SCAN+rVV10": 67.5, "r²SCAN": 69.5, "PBEsol": 62.9, "LDA": 53.7, "HSE06": 65.6}, {"member": "filling adjacent cation planes in turn, normal to the polar phase's a axis", "r²SCAN+rVV10": 67.9, "r²SCAN": 69.9, "PBEsol": 63.1, "LDA": 54.1, "HSE06": 65.5}, {"member": "filling adjacent cation planes in turn, normal to the polar phase's b axis", "r²SCAN+rVV10": 67.7, "PBEsol": 63.0, "LDA": 53.7, "HSE06": 65.9}, {"member": "filling adjacent cation planes in turn, normal to the polar phase's c axis", "r²SCAN+rVV10": 67.8, "r²SCAN": 69.7, "PBEsol": 63.1, "LDA": 53.9, "HSE06": 66.1}]}, {"quantity": "the polar phase's gap, in eV", "methods_and_checks": ["DFT, from structures that the learned potential PET-MAD proposed. Each semilocal functional has its own relaxations, and any other method is a single point on those of r²SCAN+rVV10. The gap counts a defect's level. The nearest checks against measurements follow. The HSE06 gap, against a film of Hf0.5Zr0.5O2: 6% too high on 1 value (mark 10%). This met our marks."], "members": [{"member": "in quasi-random arrangement 1", "r²SCAN+rVV10": 4.67, "r²SCAN": 4.67, "PBEsol": 4.12, "LDA": 4.14, "HSE06": 5.82}, {"member": "filling adjacent cation planes in turn, normal to the polar phase's a axis", "r²SCAN+rVV10": 4.69, "r²SCAN": 4.68, "PBEsol": 4.14, "LDA": 4.16, "HSE06": 5.84}, {"member": "filling adjacent cation planes in turn, normal to the polar phase's b axis", "r²SCAN+rVV10": 4.66, "r²SCAN": 4.65, "PBEsol": 4.12, "LDA": 4.15, "HSE06": 5.82}, {"member": "filling adjacent cation planes in turn, normal to the polar phase's c axis", "r²SCAN+rVV10": 4.59, "r²SCAN": 4.59, "PBEsol": 4.05, "LDA": 4.07, "HSE06": 5.73}], "agreement": {"margin": 0.03, "all methods": {"on_each_member's_sign": {"agree": 4, "disagree": 0}, "on_each_pair's_order": {"agree": 3, "disagree": 0, "too_close_to_tell": 3}}, "r²SCAN against r²SCAN+rVV10": {"on_each_member's_sign": {"agree": 4, "disagree": 0}, "on_each_pair's_order": {"agree": 3, "disagree": 0, "too_close_to_tell": 3}, "mean_difference": -0.005, "mean_absolute_difference_as_percent_of_the_mean_size": 0.1, "mean_absolute_difference_in_changes_between_members_as_percent_of_their_mean_size": 12.9}, "PBEsol against r²SCAN+rVV10": {"on_each_member's_sign": {"agree": 4, "disagree": 0}, "on_each_pair's_order": {"agree": 3, "disagree": 0, "too_close_to_tell": 3}, "mean_difference": -0.545, "mean_absolute_difference_as_percent_of_the_mean_size": 11.7, "mean_absolute_difference_in_changes_between_members_as_percent_of_their_mean_size": 12.9}, "LDA against r²SCAN+rVV10": {"on_each_member's_sign": {"agree": 4, "disagree": 0}, "on_each_pair's_order": {"agree": 3, "disagree": 0, "too_close_to_tell": 3}, "mean_difference": -0.522, "mean_absolute_difference_as_percent_of_the_mean_size": 11.2, "mean_absolute_difference_in_changes_between_members_as_percent_of_their_mean_size": 22.6}, "HSE06 against r²SCAN+rVV10": {"on_each_member's_sign": {"agree": 4, "disagree": 0}, "on_each_pair's_order": {"agree": 3, "disagree": 0, "too_close_to_tell": 3}, "mean_difference": 1.15, "mean_absolute_difference_as_percent_of_the_mean_size": 24.7, "mean_absolute_difference_in_changes_between_members_as_percent_of_their_mean_size": 19.4}}}, {"quantity": "the barrier to uniform reversal by the tetragonal structure, in meV per formula unit", "methods_and_checks": ["DFT, from structures that the learned potential PET-MAD proposed. Each semilocal functional has its own relaxations, and any other method is a single point on those of r²SCAN+rVV10. A barrier is its top over the starting state, so it leaves out the larger climb from any lower structure on the way. Barriers have no measured values. The nearest checks against measurements follow, for r²SCAN+rVV10. The steepest slope of a uniform reversal's energy against its polarisation, on the route where it's least, against the coercive fields along c of (111) HfO2 films with Ce, Y or Zr: 7.7 times as large on 5 values (mark 50%). This missed our marks. Films switch by nuclei and moving walls."], "members": [{"member": "in quasi-random arrangement 1", "r²SCAN+rVV10": 73.5, "r²SCAN": 72.5, "PBEsol": 69.1, "LDA": 67.4, "HSE06": 69.8}, {"member": "filling adjacent cation planes in turn, normal to the polar phase's a axis", "r²SCAN+rVV10": 73.5, "r²SCAN": 72.5, "PBEsol": 68.9, "LDA": 67.3, "HSE06": 69.2}, {"member": "filling adjacent cation planes in turn, normal to the polar phase's b axis", "r²SCAN+rVV10": 73.8, "r²SCAN": 72.8, "PBEsol": 69.4, "LDA": 67.7, "HSE06": 70.1}, {"member": "filling adjacent cation planes in turn, normal to the polar phase's c axis", "r²SCAN+rVV10": 73.4, "r²SCAN": 72.6, "PBEsol": 69.1, "LDA": 66.7, "HSE06": 70.1}], "agreement": {"margin": 2.0, "all methods": {"on_each_member's_sign": {"agree": 4, "disagree": 0}, "on_each_pair's_order": {"agree": 0, "disagree": 0, "too_close_to_tell": 6}}, "r²SCAN against r²SCAN+rVV10": {"on_each_member's_sign": {"agree": 4, "disagree": 0}, "on_each_pair's_order": {"agree": 0, "disagree": 0, "too_close_to_tell": 6}, "mean_difference": -0.95, "mean_absolute_difference_as_percent_of_the_mean_size": 1.3, "mean_absolute_difference_in_changes_between_members_as_percent_of_their_mean_size": null}, "PBEsol against r²SCAN+rVV10": {"on_each_member's_sign": {"agree": 4, "disagree": 0}, "on_each_pair's_order": {"agree": 0, "disagree": 0, "too_close_to_tell": 6}, "mean_difference": -4.43, "mean_absolute_difference_as_percent_of_the_mean_size": 6.0, "mean_absolute_difference_in_changes_between_members_as_percent_of_their_mean_size": null}, "LDA against r²SCAN+rVV10": {"on_each_member's_sign": {"agree": 4, "disagree": 0}, "on_each_pair's_order": {"agree": 0, "disagree": 0, "too_close_to_tell": 6}, "mean_difference": -6.27, "mean_absolute_difference_as_percent_of_the_mean_size": 8.5, "mean_absolute_difference_in_changes_between_members_as_percent_of_their_mean_size": null}, "HSE06 against r²SCAN+rVV10": {"on_each_member's_sign": {"agree": 4, "disagree": 0}, "on_each_pair's_order": {"agree": 0, "disagree": 0, "too_close_to_tell": 6}, "mean_difference": -3.75, "mean_absolute_difference_as_percent_of_the_mean_size": 5.1, "mean_absolute_difference_in_changes_between_members_as_percent_of_their_mean_size": null}}}, {"quantity": "the barrier to uniform reversal across the cation planes, in meV per formula unit", "methods_and_checks": ["DFT, from structures that the learned potential PET-MAD proposed. Each semilocal functional has its own relaxations, and any other method is a single point on those of r²SCAN+rVV10. A barrier is its top over the starting state, so it leaves out the larger climb from any lower structure on the way. Barriers have no measured values. The nearest checks against measurements follow, for r²SCAN+rVV10. The steepest slope of a uniform reversal's energy against its polarisation, on the route where it's least, against the coercive fields along c of (111) HfO2 films with Ce, Y or Zr: 7.7 times as large on 5 values (mark 50%). This missed our marks. Films switch by nuclei and moving walls."], "members": [{"member": "in quasi-random arrangement 1", "r²SCAN+rVV10": 157.8, "r²SCAN": 171.7, "PBEsol": 161.4, "LDA": 157.2, "HSE06": 190.8}, {"member": "filling adjacent cation planes in turn, normal to the polar phase's a axis", "r²SCAN+rVV10": 157.7, "r²SCAN": 171.6, "PBEsol": 161.3, "LDA": 157.1, "HSE06": 190.8}, {"member": "filling adjacent cation planes in turn, normal to the polar phase's b axis", "r²SCAN+rVV10": 158.2, "r²SCAN": 172.1, "PBEsol": 161.7, "LDA": 157.5, "HSE06": 191.0}, {"member": "filling adjacent cation planes in turn, normal to the polar phase's c axis", "r²SCAN+rVV10": 158.2, "r²SCAN": 172.2, "PBEsol": 161.6, "LDA": 157.4, "HSE06": 191.1}], "agreement": {"margin": 2.0, "all methods": {"on_each_member's_sign": {"agree": 4, "disagree": 0}, "on_each_pair's_order": {"agree": 0, "disagree": 0, "too_close_to_tell": 6}}, "r²SCAN against r²SCAN+rVV10": {"on_each_member's_sign": {"agree": 4, "disagree": 0}, "on_each_pair's_order": {"agree": 0, "disagree": 0, "too_close_to_tell": 6}, "mean_difference": 13.9, "mean_absolute_difference_as_percent_of_the_mean_size": 8.8, "mean_absolute_difference_in_changes_between_members_as_percent_of_their_mean_size": null}, "PBEsol against r²SCAN+rVV10": {"on_each_member's_sign": {"agree": 4, "disagree": 0}, "on_each_pair's_order": {"agree": 0, "disagree": 0, "too_close_to_tell": 6}, "mean_difference": 3.53, "mean_absolute_difference_as_percent_of_the_mean_size": 2.2, "mean_absolute_difference_in_changes_between_members_as_percent_of_their_mean_size": null}, "LDA against r²SCAN+rVV10": {"on_each_member's_sign": {"agree": 4, "disagree": 0}, "on_each_pair's_order": {"agree": 0, "disagree": 0, "too_close_to_tell": 6}, "mean_difference": -0.675, "mean_absolute_difference_as_percent_of_the_mean_size": 0.4, "mean_absolute_difference_in_changes_between_members_as_percent_of_their_mean_size": null}, "HSE06 against r²SCAN+rVV10": {"on_each_member's_sign": {"agree": 4, "disagree": 0}, "on_each_pair's_order": {"agree": 0, "disagree": 0, "too_close_to_tell": 6}, "mean_difference": 33.0, "mean_absolute_difference_as_percent_of_the_mean_size": 20.9, "mean_absolute_difference_in_changes_between_members_as_percent_of_their_mean_size": null}}}, {"quantity": "the barrier on the lowest free path found, in meV per formula unit", "methods_and_checks": ["DFT, from structures that the learned potential PET-MAD proposed. Each semilocal functional has its own relaxations, and any other method is a single point on those of r²SCAN+rVV10. A barrier is its top over the starting state, so it leaves out the larger climb from any lower structure on the way. On a free path the rows of atoms needn't reverse in step, so its barrier depends on the cell's size. The main method is r²SCAN+rVV10. The other methods have only the saddle that is highest in the main one. Barriers have no measured values. The nearest checks against measurements follow, for r²SCAN+rVV10. The steepest slope of a uniform reversal's energy against its polarisation, on the route where it's least, against the coercive fields along c of (111) HfO2 films with Ce, Y or Zr: 7.7 times as large on 5 values (mark 50%). This missed our marks. Films switch by nuclei and moving walls."], "members": [{"member": "in quasi-random arrangement 1", "r²SCAN+rVV10": 59.3, "r²SCAN": 63.9, "PBEsol": 58.6, "LDA": 58.3}, {"member": "filling adjacent cation planes in turn, normal to the polar phase's a axis", "r²SCAN+rVV10": 57.0, "r²SCAN": 61.8, "PBEsol": 56.8, "LDA": 56.1}, {"member": "filling adjacent cation planes in turn, normal to the polar phase's b axis", "r²SCAN+rVV10": 62.0, "r²SCAN": 66.2, "PBEsol": 60.8, "LDA": 60.7}, {"member": "filling adjacent cation planes in turn, normal to the polar phase's c axis", "r²SCAN+rVV10": 59.1, "r²SCAN": 63.7, "PBEsol": 58.3, "LDA": 58.0}]}, {"quantity": "the polarisation that reverses by the tetragonal structure, in μC/cm²", "methods_and_checks": ["DFT, from structures that the learned potential PET-MAD proposed. Each semilocal functional has its own relaxations, and any other method is a single point on those of r²SCAN+rVV10. The nearest checks against measurements follow, for r²SCAN+rVV10. The polarisation by the tetragonal route, against spontaneous ones inferred from Y-doped HfO2 films: 12% off on 3 values (mark 20%). This met our marks. That polarisation, against √3 times the remanent one of (111) HfO2 films with Ce, Y or Zr: 2.1 times as large on 5 values (mark 20%); the changes are 46% off; 2 of 2 go the right way. This missed our marks. A remanent value counts only the part of a film that is polar and switches."], "members": [{"member": "in quasi-random arrangement 1", "r²SCAN+rVV10": 53.8, "r²SCAN": 52.1, "PBEsol": 54.4, "LDA": 56.8}, {"member": "filling adjacent cation planes in turn, normal to the polar phase's a axis", "r²SCAN+rVV10": 53.9, "r²SCAN": 52.2, "PBEsol": 54.5, "LDA": 56.8}, {"member": "filling adjacent cation planes in turn, normal to the polar phase's b axis", "r²SCAN+rVV10": 53.8, "r²SCAN": 52.1, "PBEsol": 54.5, "LDA": 56.8}, {"member": "filling adjacent cation planes in turn, normal to the polar phase's c axis", "r²SCAN+rVV10": 53.8, "r²SCAN": 52.1, "PBEsol": 54.4, "LDA": 56.7}], "agreement": {"margin": 0.3, "all methods": {"on_each_member's_sign": {"agree": 4, "disagree": 0}, "on_each_pair's_order": {"agree": 0, "disagree": 0, "too_close_to_tell": 6}}, "r²SCAN against r²SCAN+rVV10": {"on_each_member's_sign": {"agree": 4, "disagree": 0}, "on_each_pair's_order": {"agree": 0, "disagree": 0, "too_close_to_tell": 6}, "mean_difference": -1.7, "mean_absolute_difference_as_percent_of_the_mean_size": 3.2, "mean_absolute_difference_in_changes_between_members_as_percent_of_their_mean_size": null}, "PBEsol against r²SCAN+rVV10": {"on_each_member's_sign": {"agree": 4, "disagree": 0}, "on_each_pair's_order": {"agree": 0, "disagree": 0, "too_close_to_tell": 6}, "mean_difference": 0.625, "mean_absolute_difference_as_percent_of_the_mean_size": 1.2, "mean_absolute_difference_in_changes_between_members_as_percent_of_their_mean_size": null}, "LDA against r²SCAN+rVV10": {"on_each_member's_sign": {"agree": 4, "disagree": 0}, "on_each_pair's_order": {"agree": 0, "disagree": 0, "too_close_to_tell": 6}, "mean_difference": 2.95, "mean_absolute_difference_as_percent_of_the_mean_size": 5.5, "mean_absolute_difference_in_changes_between_members_as_percent_of_their_mean_size": null}}}, {"quantity": "the polarisation that reverses across the cation planes, in μC/cm²", "methods_and_checks": ["DFT, from structures that the learned potential PET-MAD proposed. Each semilocal functional has its own relaxations, and any other method is a single point on those of r²SCAN+rVV10. The nearest checks against measurements follow, for r²SCAN+rVV10. The polarisation by the tetragonal route, against spontaneous ones inferred from Y-doped HfO2 films: 12% off on 3 values (mark 20%). This met our marks. That polarisation, against √3 times the remanent one of (111) HfO2 films with Ce, Y or Zr: 2.1 times as large on 5 values (mark 20%); the changes are 46% off; 2 of 2 go the right way. This missed our marks. A remanent value counts only the part of a film that is polar and switches."], "members": [{"member": "in quasi-random arrangement 1", "r²SCAN+rVV10": 67.8, "r²SCAN": 68.9, "PBEsol": 67.3, "LDA": 67.0}, {"member": "filling adjacent cation planes in turn, normal to the polar phase's a axis", "r²SCAN+rVV10": 67.7, "r²SCAN": 68.8, "PBEsol": 67.3, "LDA": 66.9}, {"member": "filling adjacent cation planes in turn, normal to the polar phase's b axis", "r²SCAN+rVV10": 67.7, "r²SCAN": 68.8, "PBEsol": 67.3, "LDA": 67.0}, {"member": "filling adjacent cation planes in turn, normal to the polar phase's c axis", "r²SCAN+rVV10": 67.8, "r²SCAN": 68.9, "PBEsol": 67.4, "LDA": 67.1}], "agreement": {"margin": 0.3, "all methods": {"on_each_member's_sign": {"agree": 4, "disagree": 0}, "on_each_pair's_order": {"agree": 0, "disagree": 0, "too_close_to_tell": 6}}, "r²SCAN against r²SCAN+rVV10": {"on_each_member's_sign": {"agree": 4, "disagree": 0}, "on_each_pair's_order": {"agree": 0, "disagree": 0, "too_close_to_tell": 6}, "mean_difference": 1.1, "mean_absolute_difference_as_percent_of_the_mean_size": 1.6, "mean_absolute_difference_in_changes_between_members_as_percent_of_their_mean_size": null}, "PBEsol against r²SCAN+rVV10": {"on_each_member's_sign": {"agree": 4, "disagree": 0}, "on_each_pair's_order": {"agree": 0, "disagree": 0, "too_close_to_tell": 6}, "mean_difference": -0.425, "mean_absolute_difference_as_percent_of_the_mean_size": 0.6, "mean_absolute_difference_in_changes_between_members_as_percent_of_their_mean_size": null}, "LDA against r²SCAN+rVV10": {"on_each_member's_sign": {"agree": 4, "disagree": 0}, "on_each_pair's_order": {"agree": 0, "disagree": 0, "too_close_to_tell": 6}, "mean_difference": -0.75, "mean_absolute_difference_as_percent_of_the_mean_size": 1.1, "mean_absolute_difference_in_changes_between_members_as_percent_of_their_mean_size": null}}}]}